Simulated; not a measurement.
{"formula": "C13H12N2O3", "space_group": "P-1", "property": "effective masses", "method": {"name": "r²SCAN+rVV10 without spin–orbit coupling or phonons, as the bare bands' conductivity masses, averaged over each edge's carriers at 300 K", "program": "The DFT code and BoltzTraP2 26.3.1"}, "notes": ["A carrier's mass is the harmonic mean over directions.", "The distance to the next band is the least at one k-point, among the states within 0.1 eV of the edge.", "A density-of-states mass gives the effective density of states at 300 K, and can lie under the conductivity mass where a band isn't parabolic.", "Values are capped at 50 mₑ. A heavier mass is only rough, and the interpolation's noise can make it far too light.", "Coordinates of k are in the reciprocal axes of the conventional cell.", "The remaining notes are on the crystal's structure and ground state.", "In a crystal of molecules, the gap in r²SCAN+rVV10 was typically 35 to 45% narrower than by G₀W₀ in our tests."], "structure": {"cell": {"a": 7.004, "b": 7.315, "c": 11.582, "alpha": 93.44, "beta": 94.71, "gamma": 114.69}, "sites": [["C", "2i", 0.0032, 0.1991, 0.1065], ["C", "2i", 0.0464, 0.3355, 0.8923], ["C", "2i", 0.1561, 0.774, 0.0796], ["C", "2i", 0.1759, 0.8407, 0.9694], ["C", "2i", 0.1943, 0.7829, 0.4042], ["C", "2i", 0.2007, 0.3069, 0.0687], ["C", "2i", 0.2074, 0.5987, 0.4029], ["C", "2i", 0.2397, 0.9086, 0.5072], ["C", "2i", 0.2712, 0.5408, 0.5062], ["C", "2i", 0.3021, 0.851, 0.6108], ["C", "2i", 0.3197, 0.1422, 0.7196], ["C", "2i", 0.3183, 0.6667, 0.6081], ["C", "2i", 0.4177, 0.3032, 0.2449], ["H", "2i", -0.0068, 0.1499, 0.1924], ["H", "2i", 0.0728, 0.3966, 0.809], ["H", "2i", 0.1525, 0.8352, 0.3248], ["H", "2i", 0.1551, 0.1081, 0.689], ["H", "2i", 0.1675, 0.4986, 0.3231], ["H", "2i", 0.2318, 0.0528, 0.5044], ["H", "2i", 0.2928, 0.8046, 0.1418], ["H", "2i", 0.3301, 0.9221, 0.9407], ["H", "2i", 0.2832, 0.3981, 0.5075], ["H", "2i", 0.3548, 0.2042, 0.8106], ["H", "2i", 0.4255, 0.251, 0.6671], ["H", "2i", 0.4735, 0.5536, 0.9003], ["O", "2i", 0.2812, 0.1965, 0.2999], ["O", "2i", 0.3522, 0.9623, 0.7158], ["O", "2i", 0.372, 0.6054, 0.713], ["N", "2i", 0.2219, 0.3755, 0.9638], ["N", "2i", 0.3928, 0.3564, 0.1361]], "relaxed_in": "r²SCAN+rVV10", "starting_structure": "a measured one from the Crystallography Open Database"}, "values": {"electron_mass_mₑ": 3.4, "electron_masses_by_direction_mₑ": {"at 12° from a": 1.7, "at 13° from b": 3.7, "normal to the ab plane": "over 50"}, "electron_density_of_states_mass_mₑ": 4.1, "effective_density_of_conduction_states_at_300_K_per_cm3": 2.1e+20, "conduction_bottom_at": "zone-boundary point k = (0.5, 0, 0)", "distance_to_the_next_conduction_band_eV": 0.37, "hole_mass_mₑ": 13, "hole_masses_by_direction_mₑ": {"at 5° from [110]": 5.5, "at 8° from [1−10]": 22, "normal to the ab plane": "over 50"}, "hole_density_of_states_mass_mₑ": 7.7, "effective_density_of_valence_states_at_300_K_per_cm3": 5.4e+20, "valence_top_at": "zone-boundary point k = (0, 0, 0.5)", "distance_to_the_next_valence_band_eV": 0.25}, "ground_state": {"method": "r²SCAN+rVV10", "program": "dft", "energy_above_hull_meV_per_atom": 219, "magnetic_order": "none"}, "notes_on_the_results": {"notes": ["Electrons, whose edge lies at the zone-boundary point k = (0.5, 0, 0): 1.67 mₑ at 12° from a, 3.66 at 13° from b and 1700 normal to the ab plane, with a harmonic mean of 3.44. Their density-of-states mass, with all bands and valleys, is 4.09 mₑ. At the edge's own wavevector, the next band lies 0.53 eV higher. Among the states within 0.1 eV of the edge, that vertical distance falls to about 0.37 eV.", "Holes, whose edge lies at the zone-boundary point k = (0, 0, 0.5): 5.45 mₑ at 5° from [110], 22.2 at 8° from [1−10] and 180 normal to the ab plane, with a harmonic mean of 12.8. Their density-of-states mass, with all bands and valleys, is 7.71 mₑ. At the edge's own wavevector, the next band lies 0.39 eV lower. Among the states within 0.1 eV of the edge, that vertical distance falls to about 0.25 eV.", "The remaining notes are on the crystal's structure and ground state.", "Its volume ends 7% smaller than in the measured structure from which it began. The calculation leaves out thermal and zero-point expansion."], "on_the_method": {"known_error": "We have no test on crystals of molecules or on bands as narrow as its electrons' and holes', whose masses depend strongly on the functional, and whose real carriers often hop as small polarons."}}, "run_times": {"this_property": ["r²SCAN+rVV10 single point with band energies, 4 runs (60 atoms, 18 k-points): from 31 s (bands at 62 k-points) to 2.1 min (bands at 320 k-points) on 16 vCPUs (Intel Xeon), summing to 4.6 min.", "BoltzTraP2, band interpolation and Boltzmann transport (60 atoms, 4 bands, 327 irreducible k-points): 3 s on 4 vCPUs (AMD EPYC).", "Together these used 73 vCPU-minutes."]}}